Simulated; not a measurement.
{"material": "amorphous Nb₀.₈Y₀.₂O₂.₃ on monolayer WSe₂", "family": "amorphous insulators on monolayer channels", "design": {"channel": "WSe2", "host": "Nb", "guest": "Y", "share": 0.2, "nitrogen": 0}, "what": "one periodic stack of amorphous Nb₀.₈Y₀.₂O₂.₃ and monolayer WSe₂, with two interfaces", "formula": "Nb29W12Y7H8O87Se24", "method": "A stack is periodic, with one perfect trigonal prismatic sheet of 12 formula units between the two faces of a film of the insulator. The film was melted and quenched alone by the learned potential PET-MAD, with every mass set to 25 u, and four hydrogens on each face, which extra anions balance (two H₂O in an oxide). Restraints kept it within 21 Å, the anions apart, and each hydrogen on an anion near its face. That potential, with D3's dispersion, laid the sheet on the film and set the stack's height. Then r²SCAN+rVV10 relaxed its atoms for up to about eight steps at Γ, and r²SCAN at one other k-point lined up the sheet and the film's middle by the potentials at their atoms. The insulator's edges are medians over 6 cells of the glass alone, which PET-MAD quenched and r²SCAN relaxed. They are from PBE0 with 1/ε∞ of exact exchange, in one snapshot of PET-MAD's zero-point and 300 K vibrations. The sheet is cut from the 2H crystal, as r²SCAN+rVV10 relaxes that. Its edges are the free sheet's in HSE06, each moved as spin–orbit coupling moves r²SCAN's. The code is our DFT code, but for the crystal, the spin–orbit shifts and the glass's ε∞, which are VASP's.", "check_against_measurements": {"summary": "This method failed its check, against 20 barriers for holes by photoemission on MoS₂ and WS₂ of one or more layers. A change of insulator was 1.31 eV off (root mean square), where 0.5 was allowed and predicting no change gives 1.28. The values were 1.0 eV off, and the worst, one each of TiO₂ and ZnO, 2.5 eV. Three changes of channel on silica were 0.95 eV off, against 0.57. Six conduction edges by internal photoemission were from 0.4 eV too low to 1.4 eV too high. These figures are from before hydrogen was tethered to the anions in the melt. The channel's gap, which the barrier for electrons subtracts, is unchecked, as are the density, the permittivity and the bonds.", "properties": {}}, "caveats": ["The barriers rest on the dipoles of the film's faces, which the potential and the assumed amount of hydrogen set, and the standard errors leave that out. The potential feels no long-range field, and nothing keeps a film unpolarised. So a stack's barriers are for the film's middle, between faces whose own can differ by 2 eV. An insulator that is grown on a sheet may meet it quite differently, and its screening of the sheet's gap isn't included.", "A stack has a gap if r²SCAN gives it over 0.3 eV at its one k-point. The others are averaged in, and the mean is unsound if they are the majority.", "By our own rule, a cell is partly crystallised if its cations' strongest Bragg peak is over half a perfect crystal's. Glassy ones have 0.15 to 0.4 of it, and some lie between.", "The hybrid's gaps of these glasses can miss those of real films by about 2 eV either way. Silica's is 9.9 eV against a measured 8.9 (Afanas'ev and Stesmans, 2000).", "The quick quench leaves defects in some films, such as molecules of water, or silicon with under four anions."], "this_stack": {"electron_barrier_ev": 0.439, "hole_barrier_ev": 3.101, "r2scan_gap_at_one_k_point_ev": 1.719}, "mean_of_all_stacks": {"electron_barrier_ev": -0.048, "hole_barrier_ev": 3.588, "percent_with_a_gap": 100.0}, "partly_crystallised": false, "strongest_bragg_peak_of_the_cations": 0.22, "closest_pair_across_without_hydrogen": {"atoms": "Se–O", "angstrom": 3.04}, "hydrogens_on_no_anion": 0, "oxygens_with_two_or_more_hydrogens": 2, "quench_ps": 15.0, "structure_from_learned_potential": {"lattice_angstrom": [[11.424, 0.0, 0.0], [-5.712, 9.894, 0.0], [0.0, 0.0, 26.025]], "sites_fractional": [["W", 0.1815, 0.674, 0.0599], ["Se", 0.8481, 0.339, 0.9964], ["Se", 0.8482, 0.3398, 0.1242], ["W", 0.348, 0.0063, 0.0605], ["Se", 0.0144, 0.6734, 0.9965], ["Se", 0.0147, 0.6722, 0.1242], ["W", 0.182, 0.1734, 0.061], ["Se", 0.8484, 0.8402, 0.9972], ["Se", 0.8474, 0.8396, 0.1245], ["W", 0.3502, 0.5063, 0.0597], ["Se", 0.0162, 0.1734, 0.9976], ["Se", 0.0148, 0.1736, 0.1249], ["W", 0.5145, 0.8396, 0.0606], ["Se", 0.1815, 0.5061, 0.9963], ["Se", 0.1838, 0.507, 0.1219], ["W", 0.5139, 0.339, 0.0601], ["Se", 0.1811, 0.0063, 0.9969], ["Se", 0.1818, 0.0064, 0.1247], ["W", 0.681, 0.6725, 0.0605], ["Se", 0.3476, 0.3383, 0.9962], ["Se", 0.349, 0.3407, 0.1243], ["W", 0.848, 0.0071, 0.0611], ["Se", 0.5162, 0.6742, 0.9962], ["Se", 0.5149, 0.6729, 0.1243], ["W", 0.6813, 0.1727, 0.0604], ["Se", 0.3483, 0.8399, 0.9966], ["Se", 0.3475, 0.8394, 0.1244], ["W", 0.848, 0.506, 0.0602], ["Se", 0.5146, 0.1722, 0.9964], ["Se", 0.5149, 0.1729, 0.1239], ["W", 0.0151, 0.8397, 0.0609], ["Se", 0.6812, 0.506, 0.9964], ["Se", 0.6806, 0.505, 0.1235], ["W", 0.0143, 0.3388, 0.0604], ["Se", 0.6809, 0.006, 0.9971], ["Se", 0.6808, 0.0065, 0.1246], ["O", 0.891, 0.9271, 0.4916], ["O", 0.2704, 0.951, 0.4178], ["O", 0.7061, 0.4059, 0.2729], ["O", 0.9005, 0.2727, 0.2995], ["O", 0.1035, 0.9431, 0.8209], ["Nb", 0.8121, 0.0529, 0.3107], ["O", 0.1875, 0.0775, 0.7155], ["Nb", 0.0688, 0.4454, 0.3018], ["O", 0.8181, 0.6483, 0.2263], ["O", 0.4296, 0.2877, 0.5268], ["O", 0.4819, 0.7892, 0.3797], ["Nb", 0.8433, 0.6576, 0.6464], ["O", 0.0608, 0.8256, 0.4909], ["Y", 0.1951, 0.7895, 0.6283], ["O", 0.4384, 0.8858, 0.4856], ["Nb", 0.0472, 0.6322, 0.3767], ["Nb", 0.0659, 0.2832, 0.5861], ["Nb", 0.5648, 0.0746, 0.6361], ["O", 0.4306, 0.2438, 0.232], ["Nb", 0.5515, 0.5382, 0.7173], ["O", 0.222, 0.7369, 0.5441], ["Nb", 0.7662, 0.9034, 0.6246], ["O", 0.9249, 0.2383, 0.8243], ["Nb", 0.737, 0.4366, 0.4491], ["Nb", 0.3839, 0.0914, 0.3765], ["O", 0.5829, 0.4286, 0.4342], ["O", 0.5485, 0.5277, 0.2357], ["Nb", 0.8833, 0.7653, 0.4625], ["O", 0.9714, 0.6219, 0.6148], ["O", 0.9694, 0.4621, 0.485], ["Y", 0.3594, 0.6421, 0.5487], ["O", 0.4768, 0.4876, 0.6414], ["Nb", 0.82, 0.0282, 0.829], ["O", 0.2113, 0.643, 0.3233], ["O", 0.9165, 0.8555, 0.2812], ["O", 0.3875, 0.9866, 0.656], ["O", 0.653, 0.0067, 0.8115], ["O", 0.9384, 0.0305, 0.7712], ["Y", 0.374, 0.3832, 0.464], ["O", 0.1723, 0.5422, 0.8182], ["O", 0.4703, 0.862, 0.7414], ["O", 0.9836, 0.6777, 0.7949], ["O", 0.6783, 0.8959, 0.5563], ["O", 0.1662, 0.3594, 0.3118], ["O", 0.005, 0.0973, 0.3357], ["O", 0.77, 0.3435, 0.3924], ["O", 0.4335, 0.5464, 0.4081], ["Nb", 0.7363, 0.2987, 0.3238], ["O", 0.7918, 0.8598, 0.8406], ["Nb", 0.5456, 0.0715, 0.4917], ["O", 0.941, 0.7746, 0.6966], ["O", 0.3299, 0.2165, 0.4037], ["O", 0.4604, 0.9716, 0.878], ["O", 0.0848, 0.7854, 0.3374], ["Nb", 0.0709, 0.3936, 0.4566], ["O", 0.0992, 0.2362, 0.6518], ["O", 0.4087, 0.5957, 0.7205], ["O", 0.0607, 0.4538, 0.3879], ["O", 0.7073, 0.0673, 0.4758], ["O", 0.9358, 0.5036, 0.3209], ["O", 0.6671, 0.6511, 0.7663], ["O", 0.3927, 0.2294, 0.6201], ["O", 0.7019, 0.7234, 0.4401], ["Nb", 0.276, 0.1193, 0.5662], ["O", 0.9815, 0.229, 0.502], ["Nb", 0.5844, 0.6891, 0.3853], ["O", 0.6386, 0.9642, 0.6552], ["O", 0.1703, 0.9587, 0.5998], ["O", 0.7849, 0.989, 0.2471], ["O", 0.214, 0.0721, 0.3282], ["O", 0.3762, 0.3535, 0.3201], ["Nb", 0.204, 0.2396, 0.3537], ["O", 0.812, 0.7737, 0.6019], ["Nb", 0.0599, 0.1245, 0.7116], ["Nb", 0.4597, 0.9556, 0.8038], ["O", 0.1599, 0.2913, 0.4157], ["Nb", 0.2314, 0.8384, 0.4847], ["O", 0.6772, 0.1045, 0.3237], ["Y", 0.6867, 0.7497, 0.2624], ["Y", 0.8824, 0.7956, 0.7787], ["O", 0.5816, 0.1092, 0.5654], ["O", 0.4781, 0.5362, 0.5355], ["Y", 0.8618, 0.4468, 0.5587], ["O", 0.4497, 0.0942, 0.7768], ["O", 0.1389, 0.2897, 0.7517], ["Nb", 0.3925, 0.7975, 0.3223], ["O", 0.6932, 0.4776, 0.5882], ["Y", 0.4127, 0.1815, 0.7061], ["O", 0.8115, 0.5954, 0.4982], ["O", 0.2701, 0.8184, 0.808], ["O", 0.5412, 0.2386, 0.3326], ["O", 0.6264, 0.6126, 0.3298], ["O", 0.4906, 0.777, 0.2721], ["O", 0.46, 0.3684, 0.7428], ["Nb", 0.1243, 0.6606, 0.7734], ["Nb", 0.5247, 0.3924, 0.2779], ["O", 0.7066, 0.5292, 0.6869], ["O", 0.5206, 0.1336, 0.4282], ["Nb", 0.5126, 0.4257, 0.5817], ["O", 0.0003, 0.4616, 0.7451], ["Nb", 0.8268, 0.0339, 0.5167], ["O", 0.9001, 0.0733, 0.5849], ["O", 0.1803, 0.7191, 0.708], ["O", 0.697, 0.3095, 0.5001], ["O", 0.8982, 0.9895, 0.6746], ["O", 0.8641, 0.0721, 0.9007], ["O", 0.3739, 0.7371, 0.6274], ["O", 0.9245, 0.3169, 0.5936], ["O", 0.3859, 0.958, 0.3243], ["O", 0.1742, 0.6999, 0.4319], ["Nb", 0.4744, 0.7583, 0.6877], ["O", 0.337, 0.0276, 0.5152], ["Nb", 0.0289, 0.92, 0.3348], ["O", 0.9517, 0.8691, 0.3991], ["O", 0.7267, 0.8822, 0.341], ["O", 0.6177, 0.2219, 0.6743], ["O", 0.6344, 0.7495, 0.671], ["O", 0.167, 0.1914, 0.55], ["O", 0.2405, 0.4961, 0.4828], ["O", 0.0896, 0.4928, 0.2326], ["O", 0.8957, 0.6182, 0.4107], ["Nb", 0.06, 0.3759, 0.7872], ["O", 0.2036, 0.4568, 0.5826], ["H", 0.1444, 0.4972, 0.2034], ["H", 0.4023, 0.1555, 0.246], ["H", 0.9051, 0.7066, 0.2418], ["H", 0.7884, 0.5573, 0.24], ["H", 0.8524, 0.9948, 0.9199], ["H", 0.1607, 0.9022, 0.822], ["H", 0.3814, 0.9161, 0.8984], ["H", 0.1591, 0.0304, 0.8054]]}, "structure_after_r2scan": {"lattice_angstrom": [[11.424, 0.0, 0.0], [-5.712, 9.894, 0.0], [0.0, 0.0, 26.025]], "sites_fractional": [["W", 0.2214, 0.6938, 0.0591], ["Se", 0.889, 0.3592, 0.9945], ["Se", 0.8879, 0.3595, 0.1233], ["W", 0.3893, 0.0268, 0.0592], ["Se", 0.0554, 0.6936, 0.9946], ["Se", 0.0544, 0.6923, 0.1235], ["W", 0.2224, 0.1936, 0.0596], ["Se", 0.8893, 0.8604, 0.9952], ["Se", 0.8888, 0.8601, 0.1234], ["W", 0.3911, 0.5267, 0.0589], ["Se", 0.0566, 0.1939, 0.9956], ["Se", 0.0554, 0.1933, 0.1239], ["W", 0.5555, 0.8596, 0.0596], ["Se", 0.2225, 0.5264, 0.9952], ["Se", 0.2245, 0.527, 0.1216], ["W", 0.5543, 0.3584, 0.0585], ["Se", 0.2223, 0.0267, 0.9951], ["Se", 0.2223, 0.0263, 0.1234], ["W", 0.7224, 0.6932, 0.059], ["Se", 0.3881, 0.3592, 0.9945], ["Se", 0.3896, 0.3601, 0.1233], ["W", 0.8888, 0.0272, 0.0595], ["Se", 0.5565, 0.694, 0.9949], ["Se", 0.5571, 0.6937, 0.1238], ["W", 0.7218, 0.1933, 0.0589], ["Se", 0.3889, 0.8595, 0.9955], ["Se", 0.3883, 0.8598, 0.1236], ["W", 0.8891, 0.5262, 0.0587], ["Se", 0.555, 0.1923, 0.9944], ["Se", 0.556, 0.1934, 0.1232], ["W", 0.0556, 0.8595, 0.0593], ["Se", 0.7219, 0.5262, 0.9946], ["Se", 0.7209, 0.5241, 0.1221], ["W", 0.0546, 0.3589, 0.0592], ["Se", 0.7208, 0.0257, 0.9955], ["Se", 0.7219, 0.0273, 0.1236], ["O", 0.8826, 0.9227, 0.4942], ["O", 0.2598, 0.943, 0.4175], ["O", 0.6899, 0.3867, 0.2695], ["O", 0.8906, 0.2655, 0.3005], ["O", 0.1024, 0.9242, 0.8254], ["Nb", 0.7988, 0.0473, 0.3111], ["O", 0.1799, 0.0705, 0.7109], ["Nb", 0.0592, 0.4397, 0.3013], ["O", 0.8018, 0.6407, 0.2296], ["O", 0.4171, 0.2836, 0.5272], ["O", 0.4605, 0.7865, 0.3827], ["Nb", 0.8352, 0.6561, 0.6467], ["O", 0.044, 0.819, 0.4908], ["Y", 0.185, 0.7842, 0.6277], ["O", 0.4224, 0.8788, 0.487], ["Nb", 0.0285, 0.6218, 0.3773], ["Nb", 0.0528, 0.2812, 0.5875], ["Nb", 0.5484, 0.075, 0.6366], ["O", 0.4051, 0.2151, 0.2276], ["Nb", 0.5398, 0.5461, 0.7179], ["O", 0.2025, 0.7283, 0.5431], ["Nb", 0.7434, 0.8992, 0.6265], ["O", 0.8984, 0.2222, 0.8118], ["Nb", 0.7206, 0.4269, 0.4487], ["Nb", 0.3693, 0.0849, 0.376], ["O", 0.5681, 0.4226, 0.4342], ["O", 0.5352, 0.5098, 0.242], ["Nb", 0.8634, 0.7568, 0.4634], ["O", 0.9616, 0.6182, 0.6141], ["O", 0.9522, 0.4536, 0.4839], ["Y", 0.3495, 0.6423, 0.5469], ["O", 0.465, 0.4802, 0.6438], ["Nb", 0.8157, 0.0156, 0.829], ["O", 0.1943, 0.6367, 0.3237], ["O", 0.8985, 0.8497, 0.2833], ["O", 0.3733, 0.9844, 0.6588], ["O", 0.6397, 0.9844, 0.8205], ["O", 0.9332, 0.015, 0.7712], ["Y", 0.3617, 0.3804, 0.4644], ["O", 0.1554, 0.5274, 0.8185], ["O", 0.4797, 0.8767, 0.7407], ["O", 0.9924, 0.6716, 0.7859], ["O", 0.6646, 0.888, 0.5566], ["O", 0.1577, 0.3578, 0.3155], ["O", 0.9939, 0.0914, 0.3368], ["O", 0.7558, 0.3362, 0.3918], ["O", 0.4194, 0.5425, 0.4079], ["Nb", 0.7278, 0.2929, 0.3227], ["O", 0.7974, 0.8526, 0.8432], ["Nb", 0.5312, 0.065, 0.4917], ["O", 0.9438, 0.7752, 0.695], ["O", 0.3139, 0.2084, 0.4052], ["O", 0.4298, 0.987, 0.8751], ["O", 0.0679, 0.7766, 0.3385], ["Nb", 0.0578, 0.3878, 0.4567], ["O", 0.0804, 0.2308, 0.6536], ["O", 0.3877, 0.5915, 0.7239], ["O", 0.0458, 0.4468, 0.3878], ["O", 0.694, 0.0613, 0.4779], ["O", 0.9214, 0.4947, 0.3198], ["O", 0.6648, 0.6637, 0.7639], ["O", 0.3808, 0.2252, 0.6201], ["O", 0.6833, 0.7221, 0.4456], ["Nb", 0.2631, 0.116, 0.5659], ["O", 0.969, 0.2242, 0.5033], ["Nb", 0.5702, 0.6929, 0.3886], ["O", 0.6318, 0.9745, 0.6542], ["O", 0.161, 0.9537, 0.5986], ["O", 0.766, 0.974, 0.249], ["O", 0.199, 0.0616, 0.3301], ["O", 0.3594, 0.3333, 0.3189], ["Nb", 0.1893, 0.2308, 0.3552], ["O", 0.7889, 0.7653, 0.6059], ["Nb", 0.0482, 0.112, 0.7105], ["Nb", 0.46, 0.96, 0.8051], ["O", 0.1451, 0.2848, 0.4173], ["Nb", 0.2143, 0.8332, 0.4847], ["O", 0.6629, 0.1009, 0.322], ["Y", 0.6671, 0.7362, 0.2642], ["Y", 0.8841, 0.7886, 0.7791], ["O", 0.5574, 0.1024, 0.5653], ["O", 0.4637, 0.5301, 0.5369], ["Y", 0.8495, 0.4448, 0.5583], ["O", 0.4538, 0.0974, 0.7743], ["O", 0.1318, 0.2728, 0.7538], ["Nb", 0.3758, 0.7917, 0.3236], ["O", 0.6809, 0.4734, 0.5895], ["Y", 0.4065, 0.1885, 0.7077], ["O", 0.7953, 0.5867, 0.4986], ["O", 0.2744, 0.8085, 0.8044], ["O", 0.5288, 0.2359, 0.3334], ["O", 0.6242, 0.6253, 0.3355], ["O", 0.4754, 0.7651, 0.2759], ["O", 0.4569, 0.3775, 0.7449], ["Nb", 0.1347, 0.6522, 0.77], ["Nb", 0.5011, 0.3571, 0.2751], ["O", 0.6979, 0.5361, 0.6882], ["O", 0.5075, 0.1284, 0.4282], ["Nb", 0.4999, 0.4208, 0.583], ["O", 0.0145, 0.4576, 0.736], ["Nb", 0.8155, 0.0286, 0.5181], ["O", 0.8821, 0.0694, 0.5866], ["O", 0.2174, 0.7128, 0.7048], ["O", 0.6819, 0.3033, 0.5009], ["O", 0.8813, 0.9781, 0.6755], ["O", 0.8907, 0.0854, 0.8954], ["O", 0.3676, 0.745, 0.6218], ["O", 0.9112, 0.3148, 0.5938], ["O", 0.3735, 0.9551, 0.3235], ["O", 0.1554, 0.6915, 0.432], ["Nb", 0.4363, 0.7503, 0.6897], ["O", 0.3196, 0.0229, 0.5133], ["Nb", 0.0118, 0.9108, 0.3361], ["O", 0.9304, 0.8584, 0.3999], ["O", 0.7126, 0.888, 0.3472], ["O", 0.6054, 0.2272, 0.6726], ["O", 0.5991, 0.7461, 0.6705], ["O", 0.1529, 0.1884, 0.5521], ["O", 0.2263, 0.492, 0.483], ["O", 0.0849, 0.4781, 0.2318], ["O", 0.8763, 0.6094, 0.411], ["Nb", 0.0496, 0.3632, 0.7834], ["O", 0.1919, 0.4539, 0.5833], ["H", 0.149, 0.4984, 0.2042], ["H", 0.3648, 0.1234, 0.24], ["H", 0.8901, 0.6967, 0.2443], ["H", 0.7717, 0.5471, 0.2401], ["H", 0.8912, 0.0169, 0.9171], ["H", 0.164, 0.8881, 0.8253], ["H", 0.4144, 0.9315, 0.9051], ["H", 0.1593, 0.0199, 0.8201]]}, "definitions": "The barrier for holes is the channel's valence edge less the insulator's, and that for electrons is the insulator's conduction edge less the channel's. By our own rule, the glass's valence edge passes over one filled level for every 20 anions, which in oxides usually puts it 0.2 to 0.7 eV under the highest, and with nitrogen can put it further. Its conduction edge passes over up to as many empty levels that are spread over fewer than ten atoms.", "run_times": ["r²SCAN and HSE06 on the channel in our DFT code, 2 runs (3 to 12 atoms): 24 to 45 s each on 16 vCPUs (AMD EPYC, Intel Xeon).", "melt, quench and vibrations of the glass with PET-MAD, 6 runs (99 atoms): 2,454 to 2,585 s each on 4 vCPUs (AMD EPYC).", "r²SCAN relaxation of the glass in our DFT code, 6 runs (99 atoms): 217 to 1,347 s each on 16 vCPUs (AMD EPYC, Intel Xeon).", "levels of the glass in our DFT code, once with HSE06 and twice with dielectric-dependent PBE0, 6 runs (99 atoms): 314 to 1,065 s each on 16 vCPUs (AMD EPYC, Intel Xeon).", "melt and quench of the film with PET-MAD, 16 runs (131 atoms): 2,088 to 4,476 s each on 4 vCPUs (AMD EPYC).", "relaxation of the sheet on the film with PET-MAD and D3, 16 runs (167 atoms): 264 to 765 s each on 4 vCPUs (AMD EPYC, Intel Xeon).", "r²SCAN+rVV10 relaxation of the stack in our DFT code, 16 runs (167 atoms): 78 to 166 s each on 16 vCPUs (AMD EPYC)."]}